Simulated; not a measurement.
{"material": "amorphous Zr₄₁Be₂₃Ti₁₄Cu₁₂Ni₁₀", "nominal_atomic_percent": {"Be": 23.0, "Cu": 12.0, "Ni": 10.0, "Ti": 14.0, "Zr": 41.0}, "how_its_cells_were_made": "The learned potential PET-MAD-S 1.6 cooled 6 melts of about 100 atoms (starting temperature 3200 to 3700 K) at 87 to 100 K/ps, with its pressure corrected to DFT's, to 45% of their starting temperature, and then to 300 K in a few ps. VASP, in r²SCAN at one k-point, without spin, then relaxed each glass's atoms and volume at 0 K. So fast a quench leaves more disorder than a real glass has, and the composition may really crystallise or unmix.", "cell": "Number 4 of 6. One cell's values scatter about the glass's.", "atoms_in_the_cell": {"Be": 23, "Cu": 12, "Ni": 10, "Ti": 14, "Zr": 41}, "structure": {"method": "A learned potential's quench, relaxed in r²SCAN by VASP.", "cubic_cell_side_angstrom": 11.791, "positions_angstrom": {"Be": [[1.38, 1.61, 3.95], [9.61, 3.99, 9.67], [3.76, 4.52, 1.22], [5.22, 1.26, 11.59], [5.58, 5.35, 6.69], [1.78, 5.36, 1.77], [5.18, 3.82, 5.18], [7.04, 2.83, 4.14], [11.26, 2.75, 8.32], [5.09, 8.79, 1.2], [10.21, 11.48, 1.23], [9.44, 7.51, 11.11], [10.48, 1.51, 6.79], [7.0, 5.82, 1.93], [2.78, 11.67, 7.56], [1.54, 0.09, 5.6], [8.64, 9.81, 2.02], [2.1, 7.44, 8.52], [9.83, 9.46, 0.26], [6.54, 10.36, 2.21], [0.58, 1.36, 0.02], [0.01, 1.13, 9.7], [4.97, 2.31, 3.73]], "Cu": [[3.45, 9.44, 8.41], [6.63, 7.93, 2.62], [7.01, 0.1, 8.92], [5.65, 0.73, 2.16], [11.57, 3.12, 10.48], [0.2, 10.11, 0.06], [2.79, 1.29, 11.1], [10.46, 11.57, 10.85], [4.72, 3.65, 7.98], [1.75, 3.53, 11.71], [10.54, 5.02, 4.67], [9.16, 6.56, 5.99]], "Ni": [[0.71, 0.82, 7.44], [10.89, 1.25, 2.78], [10.75, 9.85, 2.57], [3.3, 10.55, 5.73], [11.33, 5.88, 2.48], [2.93, 9.23, 2.24], [4.3, 5.76, 4.92], [5.26, 4.47, 2.97], [7.26, 7.24, 9.95], [5.77, 7.69, 5.02]], "Ti": [[7.13, 5.05, 8.77], [3.33, 0.02, 3.77], [2.89, 4.91, 6.73], [8.26, 5.3, 11.52], [7.38, 8.54, 0.28], [0.26, 6.62, 6.7], [6.02, 0.19, 4.56], [1.53, 9.38, 4.22], [4.63, 0.88, 9.15], [2.9, 3.93, 3.86], [9.26, 7.22, 1.77], [9.29, 1.48, 9.1], [4.79, 9.47, 3.87], [9.56, 2.38, 4.65]], "Zr": [[5.5, 9.77, 10.16], [3.99, 11.03, 0.82], [7.22, 2.64, 10.19], [10.75, 11.05, 8.3], [10.87, 11.34, 4.84], [1.02, 9.55, 6.97], [0.6, 5.15, 8.8], [0.25, 3.37, 2.35], [9.67, 2.2, 0.32], [9.19, 3.94, 6.96], [8.35, 0.58, 2.87], [6.99, 7.66, 7.24], [9.72, 9.07, 6.81], [11.73, 8.27, 9.85], [2.14, 2.47, 8.76], [6.54, 2.27, 6.84], [5.49, 10.51, 6.92], [7.61, 11.61, 11.74], [1.46, 6.31, 4.27], [4.56, 6.62, 8.87], [0.54, 3.29, 5.9], [3.47, 1.84, 5.98], [7.18, 5.57, 4.54], [5.47, 6.26, 11.7], [11.18, 5.51, 11.71], [2.49, 5.89, 11.02], [0.66, 8.0, 1.58], [8.31, 0.07, 6.44], [4.45, 3.58, 10.54], [8.48, 9.57, 9.52], [6.44, 3.11, 1.32], [1.07, 11.48, 2.08], [9.64, 6.54, 8.69], [1.8, 10.99, 9.93], [7.76, 9.41, 4.56], [3.19, 2.08, 1.75], [10.68, 7.92, 4.3], [3.98, 6.82, 2.58], [3.03, 8.51, 11.22], [3.52, 7.83, 6.2], [9.1, 4.3, 2.48]]}}, "density": {"method": "The volume that VASP's r²SCAN gave after the learned potential's quench.", "known_error": "Against 31 measured amorphous metals it was 3% high on average, and its root-mean-square error in a change was 9%.", "g_per_cm3": 6.05}, "resistivity": {"method": "Calculated by the Kubo–Greenwood formula, in r²SCAN without spin, by our plane-wave PAW DFT code, at 500 eV on a shifted 3×3×3 mesh. The formula's delta function is broadened to a half-width of 0.1 eV at 1/e of its height. The conductivity is averaged over the axes. The structure is VASP's relaxed one, with no thermal motion, so the temperature enters only by the Fermi function. Spin–orbit coupling, localisation beyond the cell, and a real sample's impurities, voids and surfaces are left out.", "known_error": "It narrowly missed our bar on 93 measured amorphous metals with under 40% of Mn, Fe and Co. It was about 10% low on average, and the root-mean-square error of the logarithm was 26% (32% among films), against 53% for one constant. By a split made afterwards, the 71 that are based on transition metals give 21% against 28%, with 83% of clearly different pairs in the right order, where our bar is 85%. All ten that measure over 300 µΩ cm came out at 0.4 to 0.7 of that. Only one of the 93 held nitrogen, and none was a boride or phosphide of an early transition metal.", "cautions": ["Some of these results are doubtful; see the notes after them."], "at_300_k_microohm_cm": 176.0, "at_other_broadenings_microohm_cm": {"0.05 eV": 171.0, "0.2 eV": 180.0, "0.4 eV": 167.0}, "notes_on_the_results": {"cautions": ["In this cell, the program found no broadening at which the conductivity is level at 300 K.", "Among the checked alloys that were calculated at 100 to 200 µΩ cm, one constant did as well as this method (22%), so a small difference from another such alloy may not be real."]}}, "density_of_states": {"method": "Our sums over the same levels, in r²SCAN without spin, by our plane-wave PAW DFT code, each broadened by exp(−x²/s²) with s = 0.15 eV, and counting both spins.", "known_error": "It wasn't checked against measurements. A measured Sommerfeld coefficient is larger than the bare one, by the electrons' coupling to vibrations and spins.", "at_the_fermi_level_per_ev_and_atom": 0.84}, "run_times": ["r²SCAN ground state and Kubo–Greenwood sums in our DFT code (100 atoms): 250 s on 16 vCPUs (AMD EPYC)."]}